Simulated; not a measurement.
{"formula": "Ba2Pd5Au5", "space_group": "Pmmm", "property": "Mössbauer parameters", "of": {"nucleus": "197Au"}, "method": {"name": "r²SCAN", "program": "dft", "known_error": "Those of linear gold(I) were 11 to 38% too small, and those of square-planar gold(III) up to 1.9 mm/s off, most of all where the measured one is near zero."}, "notes": ["Spin–orbit coupling is left out, which can move the gradients at and beside Au. In our tests it moved some heavy elements' by next to nothing, and Bi's in Bi₂Se₃ by over half.", "Where the asymmetry is near 1, the signs and Vzz's axis say little.", "The line was fitted to shifts from −1.47 to +2.45 mm/s, so one outside that range may be further off."], "structure": {"cell": {"a": 4.431, "b": 5.692, "c": 9.884}, "sites": [["Ba", "1a", 0, 0, 0], ["Ba", "1g", 0, 0.5, 0.5], ["Pd", "1d", 0.5, 0, 0.5], ["Pd", "4v", 0.5, 0.2484, 0.2498], ["Au", "1f", 0.5, 0.5, 0], ["Au", "2q", 0, 0, 0.3334], ["Au", "2r", 0, 0.5, 0.1736]], "relaxed_in": "r²SCAN", "starting_structure": "a calculated one from the Open Quantum Materials Database"}, "values": {"sites": {"Au1": {"isomer_shift_mm_per_s": null, "quadrupole_splitting_mm_per_s": -3.46, "Vzz_1e21_V_per_m2": -29.0, "asymmetry": 0.89, "Vzz_axis": "along c"}, "Au2": {"isomer_shift_mm_per_s": null, "quadrupole_splitting_mm_per_s": -3.13, "Vzz_1e21_V_per_m2": -29.5, "asymmetry": 0.0, "Vzz_axis": "along a"}, "Au3": {"isomer_shift_mm_per_s": null, "quadrupole_splitting_mm_per_s": -3.2, "Vzz_1e21_V_per_m2": -29.8, "asymmetry": 0.27, "Vzz_axis": "along a"}}}, "ground_state": {"method": "r²SCAN", "program": "dft", "energy_above_hull_meV_per_atom": 0, "magnetic_order": "none"}, "notes_on_the_results": {"notes": ["The parameters are for atoms at rest. Velocities are for the γ ray of 77.3 keV. The splitting has the sign of eQVzz, for the ground level's tabulated quadrupole moment Q of +547 mb (Stone, IAEA, INDC(NDS)-0833, 2021). A site's number counts its element's sites in the structure's order.", "At Au1 the isomer shift comes out as +2.03 mm/s.", "At Au2 the isomer shift comes out as +3.63 mm/s.", "At Au3 the isomer shift comes out as +3.32 mm/s.", "By Löwdin's projections in the DFT code, Au1's d orbitals hold 9.72 electrons, and dxy + dx²−y² − (dxz + dyz)/2 − dz² is +0.03, with z along the axis of Vzz; Au2's d orbitals hold 9.70 electrons, and dxy + dx²−y² − (dxz + dyz)/2 − dz² is +0.05, with z along the axis of Vzz; Au3's d orbitals hold 9.71 electrons, and dxy + dx²−y² − (dxz + dyz)/2 − dz² is +0.04, with z along the axis of Vzz. These counts move charge from anions to cations, so they compare only between sites with like neighbours, and to about 0.03 electron. A positive imbalance makes Vzz more positive, but uneven p orbitals, which aren't counted, often outweigh it.", "The isomer shift is against a source in Pt, from the density at the nucleus by a straight line that is fitted to the measured shifts of 12 sites. It misses those by nearly a fifth of their range, so the shift isn't given as a value."]}, "run_times": {"this_property": ["r²SCAN single point with electric field gradients (12 atoms, 770 k-points): 57 s on 4 vCPUs (Intel Xeon).", "r²SCAN single point with electric field gradients on a coarser k-mesh as a check (12 atoms, 360 k-points): 56 s on 4 vCPUs (Intel Xeon).", "r²SCAN single point (12 atoms, 360 k-points): 19 s on 16 vCPUs (AMD EPYC).", "Together these used 13 vCPU-minutes."]}}